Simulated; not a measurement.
{"formula": "Ag2GeTe2S", "space_group": "Cmc2_1", "property": "refractive index and optical absorption", "method": {"name": "r²SCAN+rVV10 by independent particles, moved to HSE06's gap, without excitons, local fields, phonons or spin–orbit coupling", "program": "dft", "known_error": "In our tests on 54 crystals with direct gaps over 1.2 eV, it missed the refractive index measured below the gap by 3% on average, while Abbe numbers were about a quarter too high, and absorption near the edge was often only half the measured."}, "notes": ["If p, d or f levels of Te form a band edge, spin–orbit coupling mixes them, which can shrink the spread between polarisations.", "The onsets share the error of HSE06's gap. In our tests on 80 compounds of Cu or Ag, HSE06 missed the measured gap by 0.35 eV on average, and was usually too narrow.", "The remaining notes are on the crystal's structure and ground state.", "r²SCAN+rVV10 puts Cu's and Ag's filled d levels too high, so such a compound's gap is typically 0.6 to 1.1 eV too narrow, and can close."], "caution": "Some of these results are doubtful; see the notes after them.", "structure": {"cell": {"a": 13.102, "b": 7.352, "c": 6.824}, "sites": [["Ag", "8b", 0.1386, 0.1679, 0], ["Ge", "4a", 0, 0.355, 0.4977], ["Te", "8b", 0.1633, 0.1932, 0.3988], ["S", "4a", 0, 0.3616, 0.8517]], "relaxed_in": "r²SCAN+rVV10", "starting_structure": "a calculated one from the Alexandria database"}, "values": {"refractive_index_at_long_wavelengths": 3.29, "electronic_permittivity": 10.8, "refractive_index_at_589_nm": 3.07, "refractive_index_at_589_nm_by_polarisation": {"along a": 3.0, "along b": 3.09, "along c": 3.12}, "birefringence_at_long_wavelengths": 0.218, "birefringence_at_589_nm": 0.122, "abbe_number": null, "onset_of_direct_absorption_at_1_per_μm_eV": 1.01, "onset_above_band_gap_eV": 0.33, "onset_of_direct_absorption_at_10_per_μm_eV": 1.38, "direct_absorption_at_589_nm_per_μm": 20, "efficiency_of_an_ideal_solar_cell_0.5_μm_thick_by_direct_absorption_percent": 18.1}, "ground_state": {"method": "r²SCAN+rVV10", "program": "dft", "energy_above_hull_meV_per_atom": 59, "magnetic_order": "none"}, "notes_on_the_results": {"notes": ["Every transition is moved up by 0.44 eV, which makes the least direct gap 0.91 eV, as in HSE06. The band gap in HSE06 is 0.68 eV, and without phonons nothing is absorbed between the two.", "The transition across r²SCAN+rVV10's least direct gap, at Γ, is allowed: its Kane energy 2|p|²/m is 1.49 eV, as a mean over polarisations (0.00 along a, 4.5 along b and 0.00 along c).", "Some polarisation reaches 1 per μm at 0.92 eV, and at 1.06 eV all of them do, a spread of 0.13 eV. By axis, it is first reached at 1.06 eV along a, 0.92 eV along b and 1.05 eV along c.", "Up to 8 eV, the mean ε₂, smoothed, has peaks of 8.7 at 1.6 eV, 7.2 at 2.5 eV, 9.3 at 4.1 eV and 8.8 at 5.9 eV.", "Light of 589 nm lies above the direct gap, so the index there is the real part of a complex one, which we haven't tested and which can change fast with the wavelength. The mean index doesn't rise from 656 nm to 486, where it is 3.12 and 3.09, so it has no Abbe number.", "Sunlight (AM1.5G) offers 61.0 mA/cm² above the band gap of 0.68 eV, of which a film 500 nm thick on a mirror, with no reflection at its front, absorbs 48.8 by direct transitions. With only the radiative loss of a perfect absorber with that gap, a film's efficiency would be 18.1%.", "Spin–orbit coupling, which is left out, narrows the least direct gap by 0.13 eV, and may move the onsets by as much."]}, "run_times": {"this_property": ["HSE06 single point with band energies, 2 runs (12 atoms, 48 k-points): 47 s (bands at 4 k-points) and 48 s (bands at 7 k-points) on 16 vCPUs (AMD EPYC).", "HSE06 single point (12 atoms, 48 k-points): 75 s on 16 vCPUs (AMD EPYC).", "r²SCAN+rVV10 single point with independent-particle optics, 2 runs (12 atoms, 96 k-points): 45 s (1 k-point for the optics, 16 empty bands) and 13 min (59 empty bands) on 4 vCPUs (AMD EPYC).", "Together these used 1.7 vCPU-hours."]}}